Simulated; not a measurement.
{"formula": "Ag2PTeSe4", "space_group": "P1", "property": "relaxed structure and formation energy", "method": {"name": "r²SCAN+rVV10", "program": "dft"}, "notes": ["The values with spin–orbit coupling rest on a further run, with no atom moved. All the others leave it out.", "The hull is built from a list of measured and predicted phases of these elements, in the same method. Most of those were relaxed by a learned potential and then loosely by DFT, which in a few left the potential's cell as it was.", "In our tests the cohesive energies of 22 transition metals missed by 0.4 eV per atom on average, and a compound carries its elements' errors in proportion.", "The states at the Fermi level are averaged over about 0.1 eV.", "A label such as Ag1 counts that element's sites, in the structure's order.", "Our list of phases has no other structure of this formula, so none was compared."], "caution": "Some of these results are doubtful; see the notes after them.", "values": {"formation_energy_eV_per_atom": -0.017, "energy_above_hull_meV_per_atom": 108, "cohesive_energy_eV_per_atom": 2.92, "band_gap_eV": 0.0, "states_at_fermi_level_per_eV_per_atom": 0.11, "unenhanced_sommerfeld_coefficient_mJ_per_K2_per_mol_of_atoms": 0.26, "density_g_per_cm3": 5.77, "volume_Å3_per_atom": 24.83, "magnetic_order": "none", "formation_energy_with_spin_orbit_eV_per_atom": -0.015, "band_gap_with_spin_orbit_eV": 0.0, "states_at_fermi_level_with_spin_orbit_per_eV_per_atom": 0.11, "dimensions_of_bonding": 3, "is_polar": true, "nearest_neighbours_Å": {"P–Se": 2.26, "Te–Se": 2.52, "Ag–Se": 2.62}, "neighbours": {"Ag1": "5 Se (4 at 2.62 to 2.91 and 1 at 3.50 Å) and 1 Ag at 3.25 Å [1 more Se at 3.67 Å]", "Ag2": "5 Se (4 at 2.66 to 2.75 and 1 at 3.43 Å) and 1 Ag at 3.25 Å [2 more Se at 4.11 to 4.13 Å]", "P": "3 Se (1 at 2.26, 1 at 2.28 and 1 at 2.36 Å)", "Te": "2 Se at 2.52 and 2.58 Å (97° apart)", "Se1": "1 Te at 2.52 Å and 2 Ag at 2.62 and 2.75 Å", "Se2": "1 P at 2.26 Å and 2 Ag at 2.65 and 2.71 Å", "Se3": "1 P at 2.36 Å, 1 Te at 2.58 Å and 2 Ag at 2.79 and 3.43 Å", "Se4": "1 P at 2.28 Å and 4 Ag (3 at 2.66 to 2.91 and 1 at 3.50 Å)"}, "shortest_distances_of_other_pairs_Å": {"Ag–Te": 3.58, "Ag–P": 3.74}, "lowest_mixture_of_other_formulas": [{"formula": "Ag2PSe3", "space_group": "P2_12_12_1", "share_of_atoms": 0.75, "formation_energy_eV_per_atom": -0.162, "structure_is_from": "the Materials Project"}, {"formula": "Te2Se", "space_group": "C2", "share_of_atoms": 0.125, "formation_energy_eV_per_atom": -0.019, "structure_is_from": "our own calculations"}, {"formula": "TeSe2", "space_group": "C2", "share_of_atoms": 0.125, "formation_energy_eV_per_atom": -0.014, "structure_is_from": "the Materials Project"}], "energy_above_that_mixture_meV_per_atom": 108}, "structure": {"cell": {"a": 4.751, "b": 6.444, "c": 6.711, "alpha": 83.46, "beta": 76.73, "gamma": 87.86}, "sites": [["Ag", "1a", 0, 0, 0], ["Ag", "1a", 0.2279, 0.7405, 0.6055], ["P", "1a", 0.6682, 0.2363, 0.5718], ["Te", "1a", 0.592, 0.5301, 0.0796], ["Se", "1a", 0.0987, 0.6678, 0.2399], ["Se", "1a", 0.2414, 0.3359, 0.7672], ["Se", "1a", 0.5291, 0.1593, 0.2733], ["Se", "1a", 0.6868, 0.8951, 0.7006]], "relaxed_in": "r²SCAN+rVV10", "before_relaxation": {"source": "a calculated one from the Alexandria database", "space_group": "P1", "cell": {"a": 5.199, "b": 6.438, "c": 7.241, "alpha": 74.6, "beta": 69.54, "gamma": 83.13}, "sites": [["Ag", "1a", 0, 0, 0], ["Ag", "1a", 0.2146, 0.6453, 0.5032], ["P", "1a", 0.7184, 0.1534, 0.5406], ["Te", "1a", 0.5861, 0.456, 0.0563], ["Se", "1a", 0.0932, 0.5924, 0.1939], ["Se", "1a", 0.3434, 0.2991, 0.7497], ["Se", "1a", 0.5505, 0.0427, 0.3221], ["Se", "1a", 0.8228, 0.8448, 0.7489]]}}, "notes_on_the_results": {"notes": ["DFT reaches this structure both by itself and after a learned potential has taken the relaxation's first steps. No distortion of lower symmetry was looked for, except any that an order of spins or orbitals brings, so the crystal may be unstable against one.", "The crystal's relaxation moved far from the starting structure.", "Through its 5 Se, each Ag shares edges with 1 Ag and 1 P, and corners with 7 Ag (Ag–Se–Ag 95 to 159°) and 2 P. Through its 3 Se, P shares edges with 2 Ag, and corners with 4 Ag. That count leaves out Te.", "The formation energy is relative to fcc Ag, black P (measured enthalpies usually start from red P or else from white P, which lies higher), trigonal Te and trigonal Se.", "No lower state came from starting with parallel spins."], "on_the_method": {"known_error": "On compounds with a large volume per atom in our tests, it missed measured formation enthalpies by 0.06 eV per atom and volumes by 1.7% on average. Its competing phases and elements may have used any of our builds. Put on one zero, their energies agreed within 0.13 meV per atom in nine of ten, but about one magnetic run in fifty ended in another state."}}, "run_times": {"relaxation_and_ground_state": ["The learned potential PET-MAD, first guess at the structure, which DFT may not use (8 atoms): 17 s on 4 vCPUs (AMD EPYC).", "r²SCAN+rVV10 single point, 2 runs (8 atoms, 48 k-points, spin-polarised): 29 to 35 s each on 4 vCPUs (AMD EPYC).", "r²SCAN+rVV10 single point, 4 runs (8 atoms): from 10 s (160 k-points, light settings) to 28 s (480 k-points) on 16 vCPUs (AMD EPYC), summing to 69 s.", "r²SCAN+rVV10 relaxation, 4 runs (8 atoms): from 15 s (84 k-points, 7 steps) to 81 s (210 k-points, 27 steps) on 16 vCPUs (AMD EPYC), summing to 2.9 min.", "r²SCAN+rVV10 single point with band energies (8 atoms, 240 k-points, bands at 589 k-points): 30 s on 16 vCPUs (AMD EPYC).", "r²SCAN+rVV10 single point with density of states (8 atoms, 96 k-points, 768-point k-mesh for the density of states): 16 s on 16 vCPUs (AMD EPYC).", "r²SCAN+rVV10+SOC single point with density of states (8 atoms, 96 k-points, 768-point k-mesh for the density of states): 86 s on 16 vCPUs (AMD EPYC).", "Together these used 1.8 vCPU-hours."]}}